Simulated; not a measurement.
{"material": "amorphous SiO₂/largely crystalline HfO₂ with an oxide layer of 75% Ta and 25% V", "family": "dipole layers between amorphous silica and largely crystalline hafnia", "design": {"dopant": "Ta", "codopant": "V", "share": 25}, "added_cations_1e14_per_cm2": {"Ta": 5.44, "V": 1.81}, "method": "Learned potentials made this structure. NEP89 quenched the two films, and PET-MAD relaxed them, and then, with every mass set to 25 u, melted the middle of the stack at 5000 K, held it at 3200 K for 4.5 ps, cooled it to 1400 K in 9 ps and then to 100 K, and relaxed it. r²SCAN at 500 eV (PAW, Γ point, dipole correction) then relaxed it for up to 12 steps, towards 0.12 eV/Å. Atoms tagged 0 stayed where the potentials put them, and those tagged 2 moved as one body. The undoped stacks' and crystalline oxides' values were calculated beforehand in the DFT code, with the same PAW files. A threshold shift is the vacuum step of a blank, which is the same stack with a layer of HfO₂, less this stack's.", "check_against_measurements": "This method missed its check: for six elements, differences between mean shifts were 0.32 V off, where 0.25 was allowed and predicting no change gives 0.44. That supports a large change's direction, and not its size. The other quantities are unchecked. No measured shift was compared for V.", "limits": "There is no silicon channel, gate metal or fixed charge, and the layer was put at the interface by hand. The potentials have no explicit long-range electrostatics. PET-MAD's energies favour large dipoles more than r²SCAN's do, so it probably exaggerates differences between layers. The slab's free faces can set its gap. The melt's height is fixed by an assumed volume for each oxide, which the added thickness mostly repeats.", "note": "This is one small glass. Its step scatters from glass to glass by 0.6 to 1.2 V, depending on the layer, so only the mean of many is a prediction. A state's shares are as the DFT code divides it among the atoms, and another division would give other shares.", "zero_of_the_shifts": "The blank only adds HfO₂ to HfO₂, which should shift nothing, yet its vacuum step lies 0.26 ± 0.05 V from that of the stack with no layer, for an unknown cause. So the zero of these shifts is unsure by about that much, and those from the blank were mostly more negative than the measured ones. This layer's mean shift is negative from the blank and positive from the stack with no layer, so the calculation doesn't show which way it moves a threshold.", "threshold_shift_of_all_cells_V": {"mean": -0.199, "standard_error": 0.051, "cells": 126, "mean_from_the_stack_with_no_layer": 0.058}, "left_out_of_the_mean_because": "the gap was under 0.2 eV", "r2SCAN": {"vacuum_step_hafnia_less_silica_eV": -3.003, "slab_gap_eV": 0.037, "highest_filled_state_shares": {"Si": 0.06, "O": 0.94, "Hf": 0.0, "V": 0.0, "Ta": 0.0}, "lowest_empty_state_shares": {"Si": 0.0, "O": 0.25, "Hf": 0.01, "V": 0.69, "Ta": 0.05}, "threshold_shift_V": 1.208, "largest_force_left_eV_per_angstrom": 0.073, "dopants": {"Ta": {"effective_coordination_number": 5.1, "oxygen_bond_angstrom": 1.941, "share_of_its_oxygens_on_Si": 0.12, "share_of_its_oxygens_on_Hf": 0.54}, "V": {"effective_coordination_number": 3.82, "oxygen_bond_angstrom": 1.731, "share_of_its_oxygens_on_Si": 0.0, "share_of_its_oxygens_on_Hf": 0.25}}, "Si_O_Si_bridges": 46, "oxygens_on_one_Si": 4, "O_O_bonds": 0}, "structure_from_the_learned_potentials": {"cell_angstrom": [10.5, 10.5, 30.0], "elements": "Si O O Si O O Si O O O O O O O O O O O Si Si O Si O O O O Si Si O O Si O O Si Si O Si O Si Si O O O O Si Si O O O O O O O Si Si O O O Si Si Si O O Si O O O Si O O O Si O O O O Hf O O O O Hf O O O O Hf O O O O O O Hf O Hf O O Hf O O O O Hf Hf Hf Hf Hf O Hf Hf Hf Hf O Hf Hf Hf O Hf O O O O Hf O Hf O O O O O O O O O O Hf O O Hf O Hf O O O O O V O Ta Ta Ta O O O O O O Ta Ta O V Ta O O O O O O O O O", "tags": "0010011010001101100100001001101110110010011110000110110111001001011101011112112111121122221212222122122211212111212211221112211122121222112221121111111111111111111111111111", "positions_angstrom": [[9.808, 4.388, 6.147], [6.827, 3.411, 7.941], [9.639, 6.616, 12.239], [0.954, 9.727, 6.594], [6.502, 7.398, 5.598], [4.883, 6.709, 10.018], [2.984, 4.505, 9.321], [2.878, 5.903, 8.503], [8.623, 7.676, 9.944], [0.759, 0.532, 5.609], [5.803, 4.938, 6.15], [9.678, 7.114, 7.602], [5.336, 5.693, 12.389], [6.146, 9.65, 9.789], [9.866, 4.404, 7.762], [2.97, 8.313, 9.337], [9.747, 1.281, 12.404], [4.779, 7.23, 7.436], [6.358, 0.833, 6.582], [8.629, 0.126, 12.581], [8.28, 4.0, 5.753], [10.03, 7.358, 6.039], [0.396, 3.266, 5.654], [7.738, 0.859, 7.481], [6.223, 4.301, 10.346], [0.888, 8.255, 5.913], [6.811, 3.658, 6.344], [9.642, 7.901, 11.211], [2.356, 9.858, 11.359], [4.859, 0.7, 7.298], [10.394, 4.011, 9.223], [3.062, 7.3, 11.798], [3.926, 1.276, 11.979], [3.263, 0.778, 7.733], [5.829, 3.239, 9.199], [3.291, 4.822, 10.908], [3.914, 7.117, 8.779], [10.159, 9.804, 7.616], [7.014, 0.4, 10.169], [6.037, 6.415, 6.794], [4.265, 3.652, 8.76], [10.401, 3.863, 12.326], [6.179, 1.787, 9.802], [1.519, 3.849, 9.183], [4.146, 6.153, 11.354], [0.844, 1.93, 6.459], [7.196, 6.24, 7.952], [6.655, 10.052, 5.601], [10.175, 5.834, 5.472], [1.527, 1.867, 11.298], [9.795, 5.192, 10.172], [2.39, 1.992, 7.022], [0.675, 8.035, 10.688], [2.738, 0.859, 10.927], [7.415, 8.677, 5.996], [9.201, 9.172, 12.137], [9.883, 2.706, 10.077], [3.146, 0.948, 9.359], [9.21, 0.554, 8.128], [8.287, 7.394, 8.371], [0.025, 2.399, 11.549], [6.299, 2.237, 5.738], [8.869, 8.301, 5.351], [2.258, 8.354, 10.804], [10.222, 1.77, 7.659], [7.915, 4.721, 12.224], [7.281, 0.513, 11.807], [6.358, 4.467, 11.929], [7.6, 8.695, 7.638], [8.652, 0.369, 9.649], [2.43, 9.941, 7.262], [9.438, 5.079, 11.764], [2.794, 2.732, 20.438], [6.791, 3.919, 14.853], [8.496, 8.103, 18.803], [6.275, 9.056, 24.637], [4.448, 1.465, 16.92], [2.763, 5.662, 21.032], [2.777, 9.058, 24.639], [6.282, 5.527, 20.954], [9.764, 5.528, 20.858], [9.843, 9.488, 19.522], [5.794, 3.147, 12.716], [4.522, 6.653, 22.635], [4.588, 5.625, 18.964], [6.456, 0.331, 16.916], [4.52, 2.655, 24.211], [9.773, 6.617, 24.596], [1.024, 9.378, 22.826], [2.773, 3.804, 24.649], [5.071, 2.681, 18.491], [6.271, 1.362, 24.582], [6.216, 2.824, 20.783], [2.774, 10.493, 23.106], [1.016, 1.407, 22.626], [6.276, 10.493, 23.109], [4.519, 1.402, 22.626], [0.951, 2.155, 15.468], [9.775, 10.497, 23.112], [9.775, 9.06, 24.644], [9.787, 2.848, 20.735], [4.524, 9.376, 22.82], [8.024, 1.406, 22.63], [4.525, 7.909, 24.216], [2.732, 9.562, 19.235], [7.994, 1.655, 20.511], [1.021, 2.655, 24.216], [9.667, 4.287, 19.172], [6.268, 3.804, 24.639], [1.056, 1.838, 20.571], [8.028, 6.938, 20.573], [6.259, 4.209, 19.248], [8.026, 7.909, 24.216], [1.456, 5.077, 15.84], [6.272, 5.244, 23.115], [2.772, 5.244, 23.122], [4.42, 6.873, 20.588], [7.914, 5.7, 18.936], [1.024, 7.911, 24.221], [9.772, 1.365, 24.587], [4.573, 0.237, 18.876], [2.797, 0.245, 20.893], [0.468, 2.782, 18.499], [9.774, 5.247, 23.122], [8.027, 6.655, 22.634], [1.132, 6.89, 20.57], [9.752, 0.323, 21.024], [6.255, 0.252, 20.846], [8.024, 4.129, 22.829], [8.028, 9.378, 22.824], [0.936, 0.38, 19.061], [2.774, 6.616, 24.592], [2.831, 8.138, 20.753], [2.77, 1.362, 24.577], [1.023, 4.131, 22.834], [6.277, 6.614, 24.587], [6.295, 9.544, 19.023], [9.788, 8.075, 20.945], [4.519, 4.126, 22.824], [8.022, 2.658, 24.216], [9.771, 3.806, 24.648], [4.514, 1.698, 20.434], [2.639, 0.234, 17.216], [1.02, 6.658, 22.638], [1.035, 8.384, 19.065], [4.834, 6.304, 15.499], [7.775, 6.344, 15.513], [6.378, 5.293, 15.519], [2.688, 6.877, 17.157], [8.515, 6.858, 17.204], [4.413, 2.19, 13.538], [1.065, 1.444, 17.27], [9.608, 5.245, 17.262], [6.381, 7.683, 17.531], [2.739, 3.14, 13.579], [8.4, 8.744, 16.292], [4.29, 8.23, 18.686], [0.973, 5.651, 18.858], [2.326, 3.476, 15.406], [8.154, 10.492, 16.075], [4.266, 3.214, 15.516], [1.092, 6.225, 17.18], [4.743, 6.722, 17.386], [9.767, 0.661, 16.837], [8.081, 0.119, 19.08], [6.123, 5.033, 17.218], [8.247, 0.171, 14.218], [10.45, 7.445, 16.806], [6.292, 8.071, 20.428], [2.656, 2.68, 17.181], [4.646, 0.898, 14.875], [7.988, 3.112, 18.965]]}, "structure_after_r2SCAN": {"cell_angstrom": [10.5, 10.5, 30.0], "elements": "Si O O Si O O Si O O O O O O O O O O O Si Si O Si O O O O Si Si O O Si O O Si Si O Si O Si Si O O O O Si Si O O O O O O O Si Si O O O Si Si Si O O Si O O O Si O O O Si O O O O Hf O O O O Hf O O O O Hf O O O O O O Hf O Hf O O Hf O O O O Hf Hf Hf Hf Hf O Hf Hf Hf Hf O Hf Hf Hf O Hf O O O O Hf O Hf O O O O O O O O O O Hf O O Hf O Hf O O O O O V O Ta Ta Ta O O O O O O Ta Ta O V Ta O O O O O O O O O", "tags": "0010011010001101100100001001101110110010011110000110110111001001011101011112112111121122221212222122122211212111212211221112211122121222112221121111111111111111111111111111", "positions_angstrom": [[9.808, 4.388, 6.147], [6.827, 3.411, 7.941], [9.748, 6.664, 12.228], [0.954, 9.727, 6.594], [6.502, 7.398, 5.598], [4.892, 6.707, 10.008], [2.996, 4.508, 9.314], [2.878, 5.903, 8.503], [8.648, 7.667, 9.945], [0.759, 0.532, 5.609], [5.803, 4.938, 6.15], [9.678, 7.114, 7.602], [5.368, 5.68, 12.352], [6.156, 9.65, 9.834], [9.866, 4.404, 7.762], [3.003, 8.332, 9.341], [9.86, 1.303, 12.346], [4.779, 7.23, 7.436], [6.358, 0.833, 6.582], [8.716, 0.182, 12.488], [8.28, 4.0, 5.753], [10.03, 7.358, 6.039], [0.396, 3.266, 5.654], [7.738, 0.859, 7.481], [6.263, 4.34, 10.278], [0.888, 8.255, 5.913], [6.811, 3.658, 6.344], [9.692, 7.93, 11.177], [2.391, 9.883, 11.382], [4.859, 0.7, 7.298], [10.437, 4.025, 9.2], [3.091, 7.319, 11.799], [4.064, 1.246, 11.898], [3.263, 0.778, 7.733], [5.829, 3.237, 9.182], [3.295, 4.841, 10.9], [3.914, 7.117, 8.779], [10.159, 9.804, 7.616], [7.01, 0.407, 10.163], [6.037, 6.415, 6.794], [4.265, 3.652, 8.76], [10.465, 3.904, 12.325], [6.169, 1.798, 9.808], [1.55, 3.832, 9.154], [4.162, 6.162, 11.342], [0.844, 1.93, 6.459], [7.196, 6.24, 7.952], [6.655, 10.052, 5.601], [10.175, 5.834, 5.472], [1.64, 1.929, 11.328], [9.891, 5.224, 10.157], [2.39, 1.992, 7.022], [0.717, 8.082, 10.652], [2.798, 0.871, 10.92], [7.415, 8.677, 5.996], [9.25, 9.21, 12.09], [9.946, 2.73, 10.078], [3.151, 0.954, 9.352], [9.21, 0.554, 8.128], [8.287, 7.394, 8.371], [0.124, 2.453, 11.531], [6.299, 2.237, 5.738], [8.869, 8.301, 5.351], [2.296, 8.383, 10.802], [10.222, 1.77, 7.659], [7.982, 4.846, 12.151], [7.331, 0.583, 11.803], [6.444, 4.531, 11.838], [7.6, 8.695, 7.638], [8.656, 0.387, 9.653], [2.43, 9.941, 7.262], [9.533, 5.135, 11.741], [3.177, 2.884, 20.206], [7.217, 3.868, 14.757], [8.976, 8.161, 18.56], [6.678, 9.234, 24.397], [4.78, 1.534, 16.718], [3.176, 5.815, 20.797], [3.18, 9.237, 24.399], [6.692, 5.677, 20.725], [10.17, 5.685, 20.625], [10.245, 9.605, 19.29], [6.025, 3.168, 12.635], [4.924, 6.831, 22.395], [5.001, 5.742, 18.744], [6.777, 0.36, 16.806], [4.923, 2.833, 23.971], [10.176, 6.795, 24.356], [1.426, 9.556, 22.586], [3.176, 3.982, 24.409], [5.465, 2.798, 18.305], [6.674, 1.54, 24.342], [6.629, 2.965, 20.581], [3.177, 10.671, 22.866], [1.419, 1.586, 22.386], [6.678, 10.672, 22.869], [4.922, 1.581, 22.385], [1.276, 2.315, 15.3], [10.178, 10.675, 22.872], [10.178, 9.239, 24.404], [10.188, 3.012, 20.522], [4.927, 9.554, 22.58], [8.427, 1.584, 22.39], [4.928, 8.087, 23.976], [3.12, 9.685, 19.021], [8.406, 1.793, 20.262], [1.424, 2.833, 23.976], [10.078, 4.424, 18.933], [6.671, 3.982, 24.399], [1.448, 1.979, 20.327], [8.438, 7.07, 20.317], [6.664, 4.32, 19.033], [8.429, 8.088, 23.976], [1.892, 5.235, 15.621], [6.675, 5.422, 22.875], [3.175, 5.423, 22.881], [4.836, 7.019, 20.339], [8.326, 5.792, 18.7], [1.427, 8.089, 23.981], [10.174, 1.543, 24.346], [4.905, 0.378, 18.682], [3.189, 0.396, 20.682], [0.823, 2.858, 18.276], [10.176, 5.425, 22.882], [8.43, 6.834, 22.394], [1.534, 7.017, 20.321], [10.143, 0.481, 20.779], [6.644, 0.405, 20.602], [8.427, 4.308, 22.589], [8.43, 9.556, 22.584], [1.354, 0.483, 18.868], [3.177, 6.794, 24.352], [3.238, 8.281, 20.519], [3.172, 1.54, 24.337], [1.426, 4.309, 22.594], [6.68, 6.792, 24.346], [6.628, 9.699, 18.8], [10.184, 8.243, 20.738], [4.922, 4.305, 22.584], [8.425, 2.836, 23.976], [10.174, 3.984, 24.408], [4.9, 1.86, 20.204], [2.988, 0.301, 16.987], [1.422, 6.836, 22.398], [1.431, 8.489, 18.827], [5.235, 6.322, 15.302], [8.164, 6.356, 15.296], [6.78, 5.286, 15.315], [3.115, 7.028, 16.98], [8.928, 6.945, 16.95], [4.679, 2.156, 13.403], [1.42, 1.509, 17.047], [10.048, 5.348, 17.028], [6.797, 7.76, 17.326], [3.053, 3.185, 13.431], [8.748, 8.801, 16.053], [4.717, 8.37, 18.466], [1.378, 5.761, 18.647], [2.689, 3.59, 15.237], [8.487, 10.554, 15.96], [4.641, 3.251, 15.322], [1.506, 6.374, 16.956], [5.156, 6.819, 17.151], [10.173, 0.662, 16.657], [8.471, 0.21, 18.84], [6.531, 5.104, 17.015], [8.408, 0.271, 14.14], [10.832, 7.565, 16.545], [6.715, 8.211, 20.192], [3.024, 2.755, 16.998], [4.937, 0.876, 14.768], [8.393, 3.221, 18.732]]}, "run_times": ["melt and quench of 2 cells with the learned potential PET-MAD, 64 runs (172 atoms): 2,149 to 5,078 s each on 4 vCPUs (AMD EPYC, Intel Xeon).", "r²SCAN relaxation, 128 runs (172 atoms): 144 to 738 s each on 16 vCPUs (AMD EPYC, Intel Xeon).", "HSE06 single point, 4 runs (172 atoms): 580 to 1,245 s each on 16 vCPUs (AMD EPYC, Intel Xeon)."]}